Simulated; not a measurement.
{"formula": "Ba2Ag2TeSeF2", "space_group": "P4mm", "property": "lattice thermal conductivity", "of": {"temperature_K": 600}, "method": {"name": "the phonons' Boltzmann equation with three-phonon, four-phonon and isotope scattering, and wave-like tunnelling between branches, on forces from r²SCAN", "program": "The DFT code, phono3py 4.13 and FourPhonon 1.3, with our own scripts for the force constants", "known_error": "In our tests near 300 K, some in PBEsol, crystals that were too anharmonic for this method or had imaginary modes came out at 0.3 to 4 times the measured value."}, "notes": ["Te and Se are ordered here on sites with like surroundings, over which a real sample may mix them at random. The conductivity is the ordered model's. Scattering by disorder is left out, so the disordered alloy's may be several times lower, above all where it mixes unlike masses.", "An element's sites are numbered in the order in which the structure lists them.", "Wavevectors q are in the reciprocal axes of the conventional cell.", "The values leave out spin–orbit coupling.", "The remaining notes are on the crystal's structure and ground state.", "r²SCAN puts Cu's and Ag's filled d levels too high, so such a compound's gap is typically 0.6 to 1.1 eV too narrow, and can close.", "With spin–orbit coupling a gap in r²SCAN is usually too narrow, so it needn't be nearer the real one than the gap without."], "caution": "Some of these results are doubtful; see the notes after them.", "structure": {"cell": {"a": 4.449, "c": 9.616}, "sites": [["Ag", "2c", 0.5, 0, 0], ["Ba", "1a", 0, 0, 0.3269], ["Ba", "1b", 0.5, 0.5, 0.6307], ["Te", "1a", 0, 0, 0.8102], ["Se", "1b", 0.5, 0.5, 0.1773], ["F", "2c", 0.5, 0, 0.4818]], "relaxed_in": "r²SCAN", "starting_structure": "a calculated one from the Open Quantum Materials Database"}, "values": {"conductivity_W_per_m_K": null}, "ground_state": {"method": "r²SCAN", "program": "dft", "energy_above_hull_meV_per_atom": 4, "magnetic_order": "none"}, "notes_on_the_results": {"notes": ["The conductivity isn't settled, since in displacements as large as thermal motion's at 600 K the cubic forces are 35.9% of the harmonic ones, and we trust force constants of the lattice at rest only up to 30%. The fitted force constants give no imaginary phonon.", "Its phonons' widths are on average 32.4% of their frequencies, counting none as over 100%, where we trust this perturbation theory only up to 8%. Without four-phonon scattering, whose calculated rates are unsure once they are so high, the mean width would be 10.8%. The solution itself came to 0.32 W/(m K), as a mean over directions. That and the figures below may be far off, and count as no values. In our tests, crystals that were too anharmonic mostly came out at 0.4 to 0.9 times their measured conductivities, but CuI at 4 times. The force constants were fitted to the forces in 140 randomly displaced supercells, with Born charges found by perturbation theory with r²SCAN.", "By direction, the solution came to 0.37 W/(m K) in the plane of a and b, and 0.23 along c.", "The heat capacity is 1.72 MJ/(m³ K). In displacements as large as classical thermal motion's, the cubic forces are 36% of the harmonic ones. The strongest bonds set that figure, which says little of a loosely held atom. Over all the modes, most of which carry little heat, the phonons' widths are on average 32.4% of their frequencies, and would be 10.8% without four-phonon scattering. Four-phonon collisions make 40% of the scattering of those that carry the heat.", "Half of the heat is carried by phonons below 79 cm⁻¹, and nine tenths below 267, in a spectrum that reaches 324 and whose widest gap runs from 151 to 173. Half is carried by free paths of over 0.79 nm, in modes that hold 3.0% of the heat capacity. Half is carried by phonons that are faster than 1.3 km/s, and half by those that live longer than 0.49 ps. These medians follow whichever modes still carry the heat, so more scattering can raise them.", "By frequency, in steps of 50 cm⁻¹ from zero, the shares of the heat are 37, 23, 9, 4, 13 and 13%, with 1% above 300. By branch, counted from the lowest at each wavevector, the first 6 carry 16, 11, 9, 1, 0 and 1%, and the other 18 together 62%.", "These are the 8 modes with the largest shares of the heat on this mesh of 1,183 wavevectors, each with its number of equivalent wavevectors, its frequency, speed and lifetime, and their joint share: branch 1 at q = (1/13, 0, 1/7), ×8, 12 cm⁻¹, 1.6 km/s, 11 ps, 4.1%; branch 3 at q = (1/13, 0, 0), ×4, 22 cm⁻¹, 3.5 km/s, 2.9 ps, 3.4%; branch 1 at q = (1/13, 0, 0), ×4, 10 cm⁻¹, 1.6 km/s, 9.6 ps, 2.4%; branch 2 at q = (1/13, 1/13, 0), ×4, 18 cm⁻¹, 2.0 km/s, 6.7 ps, 2.0%; branch 3 at q = (0, 0, 1/7), ×2, 15 cm⁻¹, 3.0 km/s, 5.6 ps, 1.8%; branch 1 at q = (1/13, 1/13, 1/7), ×8, 15 cm⁻¹, 1.7 km/s, 4.5 ps, 1.8%; branch 2 at q = (1/13, 0, 0), ×4, 11 cm⁻¹, 2.0 km/s, 4.4 ps, 1.6%; branch 2 at q = (1/13, 1/13, 1/7), ×8, 20 cm⁻¹, 1.9 km/s, 3.3 ps, 1.6%. The modes nearest Γ also stand for the longer waves that the mesh misses, so their shares, and those of the lowest frequencies, depend on the mesh. The four-phonon rates are sampled at random, so the lifetime and share of a mode that is scattered mostly that way can be far off.", "It would be 80% higher without four-phonon scattering, the same with one isotope of each element, and the same by relaxation times, which treat every collision as resisting the flow. The rise without four-phonon scattering is more than those collisions' share suggests, partly since it rests on modes with little other scattering, which are sampled coarsely. Tunnelling between modes gives 51% of it, or 0.17 W/(m K), which is left out of the shares of the heat above. Our own correction for the longest sound waves, which phono3py's mesh samples poorly, gives 4% of the conductivity. In grains of 100 nm, whose walls scatter every phonon, it is 0.32 W/(m K), or 100% as much. That includes 0.17 W/(m K) of tunnelling, which was calculated again with the walls' scattering added to the modes' widths. Of the heat in those grains, tunnelling aside, half is carried below 81 cm⁻¹ and nine tenths below 269, and the lowest three branches carry 34%. With tunnelling, the conductivity within such a grain is 0.36 W/(m K) along a, 0.36 along b and 0.23 along c. Tunnelling isn't calculated again for the mean values without four-phonon scattering and with one isotope of each element, but is held at 0.17 W/(m K).", "By the fitted force constants, the lowest optical mode at Γ is 40 cm⁻¹, moving the atoms mostly perpendicular to c, with 71% of its kinetic energy on Ag and 14% on Te; and the lowest mode of the waves that double the cell, at Z, is 27 cm⁻¹, moving the atoms mostly perpendicular to c, with 39% of its kinetic energy on Ba (21% on Ba1 and 18% on Ba2), 34% on Ag and 12% on Se. Under 40 cm⁻¹ the fit can be off by tens of cm⁻¹, and can hide a weak instability. A mode can be low because its atoms are heavy, so these shares needn't show which atom is held most loosely.", "At 600 K its phonons are strongly damped. Heat then also shifts their frequencies, which is left out, and can change the value by a third or more.", "A separate calculation of its harmonic spectrum, by frozen waves, found no imaginary mode at its own wavevectors."]}, "run_times": {"this_property": ["Drawing of randomly displaced supercells: 1 s on 4 vCPUs (AMD EPYC).", "r²SCAN single point, 72 runs: from 8 s (40 atoms, 8 k-points) to 28 s (40 atoms, 3×3×3 k-mesh) on 16 vCPUs (AMD EPYC), summing to 15 min.", "r²SCAN single point, 72 runs: from 18 s (24 atoms, 12 k-points) to 30 s (40 atoms, 6 k-points) on 4 vCPUs (AMD EPYC), summing to 29 min.", "r²SCAN DFPT permittivity and Born charges with their ground state (8 atoms, 72 k-points, 200-point k-mesh for the density and further k-points of its own for the field's response): 86 s on 4 vCPUs (AMD EPYC).", "phono3py and FourPhonon, phonon Boltzmann transport with three-phonon scattering and randomly sampled four-phonon processes, after a fit of force constants to given forces (8 atoms, 1,183 three-phonon q-points): 2.6 min on 16 vCPUs (AMD EPYC).", "Together these used 6.7 vCPU-hours."]}}